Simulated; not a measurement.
{"formula": "SrHF", "space_group": "P4/nmm", "property": "electric field gradients and quadrupole couplings", "method": {"name": "r²SCAN", "program": "dft", "known_error": "In our tests on 74 crystals, 83 quadrupole couplings of various elements lay typically 10% from the measured ones, and within 25% four times in five, though small ones can be far off."}, "notes": ["The gradients are for atoms at rest. Vzz is the tensor's principal value of largest size. A coupling is the size of eQVzz/h, for the isotope's tabulated quadrupole moment Q (Stone, IAEA, INDC(NDS)-0833, 2021).", "Our tests had no ²H.", "The remaining notes are on the crystal's structure and ground state.", "The gap in r²SCAN is typically 20 to 30% too narrow, by our tests."], "values": {"sites": {"Sr": {"Vzz_1e21_V_per_m2": 0.138, "asymmetry": 0.0, "isotope": "87Sr", "quadrupole_coupling_size_MHz": 1.02, "highest_NQR_line_MHz": 0.17}, "H": {"Vzz_1e21_V_per_m2": 0.021, "asymmetry": 0.0, "Vzz_axis": "along c", "isotope": "2H", "quadrupole_coupling_size_MHz": 0.0015, "highest_NQR_line_MHz": 0.0011}, "F": {"Vzz_1e21_V_per_m2": 0.098, "asymmetry": 0.0}}}, "structure": {"origin_choice": 2, "cell": {"a": 4.118, "c": 5.818}, "sites": [["Sr", "2c", 0.25, 0.25, 0.2546], ["H", "2a", 0.75, 0.25, 0], ["F", "2b", 0.75, 0.25, 0.5]], "relaxed_in": "r²SCAN", "starting_structure": "a calculated one, made by putting other elements into a structure from the Materials Project or the Crystallography Open Database and relaxing it with the learned potential PET-OMat"}, "ground_state": {"method": "r²SCAN", "program": "dft", "energy_above_hull_meV_per_atom": 15, "magnetic_order": "none"}, "run_times": {"this_property": ["r²SCAN single point with electric field gradients (6 atoms, 392 k-points): 4 s on 4 vCPUs (Intel Xeon)."]}}